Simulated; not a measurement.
{"formula": "La3RhPd2", "space_group": "Cmmm", "property": "Bader charges", "method": {"name": "r²SCAN, with Bader's analysis of the density", "program": "our DFT code", "known_error": "In our tests on over 100 crystals, our DFT code's and VASP's mean charges of an element differed by 0.01 e in the median, and by about 0.3 e at most, in perchlorates, where our DFT code's match a calculation with all the electrons."}, "notes": ["A Bader charge is not an oxidation state: in a salt it's usually smaller, and in an alloy it also counts how the atoms share the space.", "Our own script averages the atoms' charges, and gives any maximum of the density on a bond between two like atoms of a non-metal or metalloid to those atoms.", "Electrons between the atoms, as in an electride, count as an atom's unless the density has a maximum there."], "structure": {"cell": {"a": 5.149, "b": 15.381, "c": 7.297}, "sites": [["La", "4k", 0, 0, 0.2428], ["La", "8n", 0, 0.3298, 0.2422], ["Rh", "4i", 0, 0.1683, 0], ["Pd", "2b", 0.5, 0, 0], ["Pd", "2c", 0.5, 0, 0.5], ["Pd", "4j", 0, 0.1608, 0.5]], "relaxed_in": "r²SCAN", "starting_structure": "a calculated one from the Alexandria database"}, "values": {"mean_charges_e": {"La": 1.37, "Rh": -1.49, "Pd": -1.31}, "mean_basin_volumes_Å3": {"La": 21.8, "Rh": 26.1, "Pd": 26.5}}, "ground_state": {"method": "r²SCAN", "program": "our DFT code", "energy_above_hull_meV_per_atom": 84, "magnetic_order": "none"}, "run_times": {"this_property": ["Our DFT code, r²SCAN single point with Bader charges (12 atoms, 320 k-points): 16 s on 16 vCPUs (Intel Xeon)."]}}